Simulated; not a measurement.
{"formula": "Tl2ZnSe4", "space_group": "I-4", "property": "effective masses", "method": {"name": "r²SCAN+rVV10 without spin–orbit coupling or phonons, as the bare bands' conductivity masses, averaged over each edge's carriers at 300 K", "program": "The DFT code and BoltzTraP2 26.3.1", "known_error": "In our tests against HSE06 with spin–orbit coupling, r²SCAN's mean masses were 8% off for the electrons of 12 semiconductors and 13% off for the holes of nine, which were mostly too light."}, "notes": ["A carrier's mass is the harmonic mean over directions.", "The distance to the next band is the least at one k-point, among the states within 0.1 eV of the edge.", "Spin–orbit coupling on its heavy atoms can change the masses markedly.", "Spin–orbit coupling splits a degenerate valence top, and can make the holes' density-of-states mass lighter.", "The remaining notes are on the crystal's structure and ground state.", "Without spin–orbit coupling, a narrow gap in r²SCAN+rVV10 of a compound of Sb, Te, Hg or Tl can be too wide as well as too narrow.", "With spin–orbit coupling a gap in r²SCAN+rVV10 is usually too narrow, so it needn't be nearer the real one than the gap without."], "values": {"electron_mass_mₑ": 0.093, "electron_masses_by_direction_mₑ": {"in the ab plane": 0.082, "along c": 0.12}, "electron_density_of_states_mass_mₑ": 0.085, "effective_density_of_conduction_states_at_300_K_per_cm3": 6.2e+17, "conduction_bottom_at": "Γ", "distance_to_the_next_conduction_band_eV": 0.98, "hole_mass_mₑ": 0.6, "hole_masses_by_direction_mₑ": {"in the ab plane": 0.56, "along c": 0.7}, "hole_density_of_states_mass_mₑ": 1.4, "effective_density_of_valence_states_at_300_K_per_cm3": 4e+19, "valence_top_at": "Γ", "distance_to_the_next_valence_band_eV": 0.0}, "structure": {"cell": {"a": 5.738, "c": 11.72}, "sites": [["Tl", "2a", 0, 0, 0], ["Tl", "2c", 0, 0.5, 0.25], ["Zn", "2b", 0, 0, 0.5], ["Se", "8g", 0.2015, 0.2657, 0.6318]], "relaxed_in": "r²SCAN+rVV10", "starting_structure": "a calculated one from the Alexandria database"}, "ground_state": {"method": "r²SCAN+rVV10", "program": "dft", "energy_above_hull_meV_per_atom": 45, "magnetic_order": "none"}, "notes_on_the_results": {"notes": ["Two bands meet at the valence top, to within 5 meV."]}, "run_times": {"this_property": ["r²SCAN+rVV10 single point with band energies (7 atoms, 128 k-points, bands at 39 k-points): 24 s on 4 vCPUs (Intel Xeon).", "r²SCAN+rVV10 single point with band energies, 5 runs (7 atoms, 128 k-points): from 6 s (bands at 160 k-points) to 25 s (bands at 320 k-points) on 16 vCPUs, summing to 95 s.", "BoltzTraP2, band interpolation and Boltzmann transport (7 atoms, 4 bands, 691 irreducible k-points): 28 s on 4 vCPUs (AMD EPYC).", "Together these used 29 vCPU-minutes."]}}